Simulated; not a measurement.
{"formula": "K2NaUBr6", "space_group": "P2_1/c", "property": "magnetic ground state among collinear orders", "method": {"name": "r²SCAN+U (U = 1 eV on uranium)", "program": "dft", "known_error": "On oxides and halides of Ce and uranium we have tested it on only two measured magnets, which are too few to give its error."}, "notes": ["The moments are spins alone, and a site's is that within a sphere whose radius is about 0.4 of its atom's shortest bond.", "The values with spin–orbit coupling rest on a further run, with no atom moved and the spins started along c. All the others leave it out. A small change in an actinide's spin doesn't show that the coupling matters little.", "The moments on uranium are the spins alone, without the orbital moment, which opposes the spin and is usually as large or larger. The real moments on uranium, and their order, may be quite different, or they may vanish.", "In our tests on UO₂, CeO₂ and CeF₃, the gap in r²SCAN+U was about 1 to 3 eV too narrow (against the measured gaps in Chen and Kaltsoyannis, J. Phys. Chem. C 126, 11426, 2022; Lukens et al., Chemical Science, 2023; and Itoh et al., Journal of Luminescence, 2009).", "With spin–orbit coupling a gap in r²SCAN+U is usually too narrow, so it needn't be nearer the real one than the gap without."], "caution": "Some of these results are doubtful; see the notes after them.", "values": {"magnetic_order": "ferromagnetic", "kind_of_order_is_decided_in_this_method": false, "net_moment_μB_per_formula_unit": 3.0, "magnetisation_T": 0.1, "site_moments_μB": {"U": 2.78}, "with_spin_orbit": {"sizes_of_spin_moments_μB": {"U": 2.68}, "net_spin_moment_μB_per_formula_unit": 2.9}, "without_it_on_the_same_k_points": {"sizes_of_spin_moments_μB": {"U": 2.78}, "net_spin_moment_μB_per_formula_unit": 3.0}, "list_of_orders": [{"order": "parallel spins", "energy_meV_per_magnetic_atom": 0}, {"order": "spins opposed in all of the U–U pairs at 7.64 Å and all at 7.82 Å", "energy_meV_per_magnetic_atom": 0.1}, {"order": "spins opposed in all of the U–U pairs at 7.64 Å and none at 7.82 Å", "energy_meV_per_magnetic_atom": 0.1}, {"order": "spins opposed in none of the U–U pairs at 7.64 Å and half at 7.82 Å", "energy_meV_per_magnetic_atom": 0.1}]}, "structure": {"cell": {"a": 7.638, "b": 8.176, "c": 13.329, "beta": 123.71}, "sites": [["K", "4e", 0.214, 0.084, 0.7457], ["Na", "2a", 0, 0, 0], ["U", "2d", 0.5, 0, 0.5], ["Br", "4e", 0.132, 0.1915, 0.4422], ["Br", "4e", 0.2543, 0.6984, 0.439], ["Br", "4e", 0.3701, 0.0372, 0.2499]], "relaxed_in": "r²SCAN+U (U = 1 eV on uranium)", "starting_structure": "a calculated one from the Alexandria database"}, "ground_state": {"method": "r²SCAN+U", "program": "dft", "energy_above_hull_meV_per_atom": 21}, "notes_on_the_results": {"notes": ["By their coarse meshes of k-points, the list's energies can be several meV off.", "The magnetic order is undecided, since the lowest states are too close to rank with confidence. One of them has opposed spins and no net moment, and the values are for another. The spins lie 7.6 Å or more apart and hardly couple, so they would be paramagnetic at all but the lowest temperatures.", "This is the lowest state found from seven collinear starts. The list's distances and energies, per U, are from rougher runs with fewer k-points, on the structure relaxed from parallel spins. An order that turns over less often, as with two layers up and two down, or unevenly, as with one spin in four, lies closer to parallel spins, at 0.0 meV per U with the full k-points, but isn't counted as the best other state. The list leaves out further states, from +0.1 up.", "The electrons with a U may settle in several states, and this is the lowest that a search found in this cell."]}}